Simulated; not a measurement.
{"formula": "BaLaPd4Sn2", "space_group": "P-6m2", "property": "optical response and colour of a metal", "method": {"name": "r²SCAN", "program": "dft", "known_error": "In our tests on 21 metals, its reflectance near 633 nm missed the measured one by 4 percentage points in the median, but by 19 to 28 in copper, TiN and AuAl₂, and in an earlier test by 38 in VN."}, "notes": ["The spectrum is that of independent particles, without local fields or spin–orbit coupling. The free electrons' damping isn't calculated, but taken as 0.1 eV. The transitions between bands are smeared by 0.1 eV, and their lifetimes, which would smooth peaks and dips, are left out.", "A reflectance is a flat surface's at normal incidence, and the colour is that of its mirror reflection in daylight. They and ε are means over polarisations. The film is free-standing and has that mean ε, and the sunlight is AM1.5G. The sphere is far smaller than the wavelength, and a value for a range is a mean over photon energy. The dip is the lowest clear local minimum from 390 to 750 nm, and its place is only rough.", "r²SCAN misplaces the f levels of La, so the transitions from or to them are unreliable.", "The lowest plasmon is taken as the first energy at which ε₁ rises through zero with an ε₂ under 2, or under 5 if that zero is sharp. The strongest peak of energy loss can lie far higher. Over 8 eV ε₁ often grazes zero, so the plasmon can be many eV wide, and another zero could have counted. Its energy hasn't been tested against measurement."], "values": {"unscreened_plasma_energy_of_free_electrons_eV": 5.09, "least_unscreened_plasma_energy_over_polarisations_eV": 1.74, "polarisation_of_plasmon_and_onset": "across c", "lowest_plasmon_eV": 10.87, "interband_onset_eV": null, "reflectance_percent": {"450 nm": 39, "550 nm": 40, "633 nm": 39, "650 nm": 41}, "permittivity_at_633_nm": {"ε1": 1.3, "ε2": 7.4}, "dip_in_reflectance": {"wavelength_nm": 600, "reflectance_percent": 36}, "interband_ε2": {"0.5 eV": 32, "0.75 eV": 22, "1 eV": 15, "1.25 eV": 8.1, "1.5 eV": 6.6, "2 eV": 7.5, "3 eV": 6.9, "5 eV": 6.1}, "colour_CIELAB": {"L*": 69, "a*": -3, "b*": 1, "C*": 3}, "sunlight_absorbed_by_an_opaque_piece_percent": 44, "daylight_through_a_10_nm_film_percent": 44, "width_of_hyperbolic_range_eV": 0.0, "absorption_of_a_small_sphere_in_water_um2_per_um3": {"400 to 700 nm": 26, "700 to 1350 nm": 8.8}, "mean_interband_ε2_from_800_to_2500_nm": 15}, "structure": {"cell": {"a": 4.636, "c": 10.417}, "sites": [["Ba", "1a", 0, 0, 0], ["La", "1d", "1/3", "2/3", 0.5], ["Pd", "2g", 0, 0, 0.3218], ["Pd", "2h", "1/3", "2/3", 0.216], ["Sn", "2i", "2/3", "1/3", 0.2648]], "relaxed_in": "r²SCAN", "starting_structure": "a calculated one from the Open Quantum Materials Database"}, "ground_state": {"method": "r²SCAN", "program": "dft", "energy_above_hull_meV_per_atom": 38, "magnetic_order": "none"}, "notes_on_the_results": {"notes": ["The free electrons' plasma energy is 5.09 eV (6.1 across c and 1.7 along c). The plasmon is given for light polarised across c, where the crystal conducts best. That polarisation's ε₁ first rises through zero at 2.04 eV, but with an ε₂ of 6.6 that is too damped to count as a plasmon. The lowest zero that is sharp, or has little loss, is the plasmon at 10.87 eV.", "Up to 8 eV, the mean ε₂ of the transitions between bands has local peaks of 9.7 at 2.3 eV and 8.5 at 3.8 eV. For light polarised across c, the ε₂ of the transitions between bands is already over 1 at 0.3 eV, the lowest energy that is looked at, so no onset is given. A clear window, in which it stays under 1 just above the plasmon, is looked for only where the plasmon lies under 5 eV.", "At 633 nm, by axis, ε is −1.4 + 5.8i across c and 6.5 + 11i along c. Depending on the polarisation, it reflects 39% across c and 37% along c, a contrast of 2 points.", "Between 0.5 and 5 eV, a small sphere of it in water absorbs with its most prominent peak at 1.84 eV, where its cross-section for each volume is 29 μm² per μm³ and ε is −3.6 + 5.2i for the polarisation that absorbs most. By 5 eV that cross-section has risen further, to 69. The sphere's plasmon needs ε₁ near −3.5 and a small ε₂.", "From 5.85 eV to 6.85 eV, ε₁ is negative for one polarisation and positive for another, and that is the widest of several such stretches. But to count as hyperbolic it has to be larger in size than ε₂ in both, and no such range is 0.05 eV wide. Within that stretch it comes nearest at 6.44 eV, where ε is −0.91 + 3.5i across c and 0.96 + 3.7i along c."]}, "run_times": {"this_property": ["r²SCAN single point with independent-particle optics (8 atoms, 500 k-points, 154 bands, k·p interpolation between the k-points): 2.4 min on 4 vCPUs (AMD EPYC)."]}}